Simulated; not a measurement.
{"formula": "Mg6MnO8", "space_group": "Fm-3m", "property": "lattice thermal conductivity", "of": {"temperature_K": 300}, "method": {"name": "the phonons' Boltzmann equation with three-phonon, four-phonon and isotope scattering but none by spins, and wave-like tunnelling between branches, on forces from r²SCAN+U", "program": "The DFT code, phono3py 4.13 and FourPhonon 1.3, with our own scripts for the force constants", "known_error": "In our test of r²SCAN near 300 K on 44 crystals that are bonded in three dimensions, it lay typically 13% above single crystals' measured values and 50% above polycrystals', and one in ten was off by a factor of 2. None of those was a metal or a magnet, or held hydrogen."}, "notes": ["The crystal is taken as perfectly ordered, and any mixing of its elements on one kind of site, as in a solid solution, would usually lower the conductivity, and greatly if their masses differ widely.", "The conductivity is a mean over directions, for the perfect lattice as it is at 0 K, whether or not that survives to this temperature.", "The force constants were fitted to the forces in 20 randomly displaced supercells, with Born charges found by perturbation theory with PBEsol+U, on the crystal as relaxed in that, with a U of 3.9 eV on Mn.", "The strongest bonds set the cubic forces' share, which says little of a loosely held atom.", "The carriers' medians are weighted by the heat that each mode carries, and that of the free path needn't be the product of the other two. These medians follow whichever modes still carry the heat, so more scattering can raise them.", "Branches are counted from the lowest at each wavevector.", "The phonons' mesh has 729 wavevectors, and a listed mode's share of the heat is that of all its equivalent wavevectors together. The modes nearest Γ also stand for the longer waves that the mesh misses, so their shares, and those of the lowest frequencies, depend on the mesh.", "Tunnelling between branches is in the conductivity, and is left out of the shares of the heat and of the medians.", "The grains' walls are taken to scatter every phonon.", "An element's sites are numbered in the order in which the structure lists them.", "The heat capacity and the diffusivity too are the vibrations' alone.", "Wavevectors q are in the reciprocal axes of the conventional cell.", "The remaining notes are on the crystal's structure and ground state.", "In our tests on oxides, the gap in r²SCAN with a U missed measured ones by 0.5 eV on average, and was about as often too wide as too narrow.", "r²SCAN+U can choose the wrong magnetic order, or give one to a crystal that really has none."], "values": {"conductivity_W_per_m_K": 17, "isotopically_pure_conductivity_W_per_m_K": 17, "conductivity_in_100_nm_grains_W_per_m_K": 10, "frequency_below_which_heat_is_carried_in_100_nm_grains_cm-1": {"50%": 162, "90%": 429}, "percent_of_heat_by_the_lowest_three_branches_in_100_nm_grains": 70, "lattice_thermal_diffusivity_mm2_per_s": 5.5, "isochoric_heat_capacity_MJ_per_m3_K": 3.07, "heat_carriers": {"median_free_path_nm": 44, "median_speed_km_per_s": 5.2, "median_lifetime_ps": 8.4, "percent_of_heat_capacity_that_carries_half_the_heat": 0.83}, "frequency_below_which_heat_is_carried_cm-1": {"50%": 113, "90%": 346}, "percent_of_heat_by_frequency_cm-1": {"0 to 100": 41, "100 to 150": 23, "150 to 200": 14, "200 to 250": 6, "250 to 300": 2, "300 to 350": 3, "350 to 400": 3, "400 to 450": 2, "450 to 500": 2, "over 500": 3}, "percent_of_heat_by_branch": {"1": 18, "2": 36, "3": 28, "4": 1, "5": 1, "6": 2, "7 to 45": 15}, "modes_that_carry_the_most_heat": [{"branch": 3, "at": "q = (1/9, 1/9, 1/9)", "equivalent_wavevectors": 8, "frequency_cm-1": 71, "speed_km_per_s": 9.1, "lifetime_ps": 40, "percent_of_heat": 11.5}, {"branch": 2, "at": "q = (2/9, 2/9, 0)", "equivalent_wavevectors": 12, "frequency_cm-1": 73, "speed_km_per_s": 5.8, "lifetime_ps": 42, "percent_of_heat": 5.6}, {"branch": 1, "at": "q = (2/9, 0, 0)", "equivalent_wavevectors": 6, "frequency_cm-1": 51, "speed_km_per_s": 5.6, "lifetime_ps": 64, "percent_of_heat": 4.9}, {"branch": 2, "at": "q = (2/9, 0, 0)", "equivalent_wavevectors": 6, "frequency_cm-1": 51, "speed_km_per_s": 5.6, "lifetime_ps": 64, "percent_of_heat": 4.9}, {"branch": 2, "at": "q = (4/9, 2/9, 0)", "equivalent_wavevectors": 24, "frequency_cm-1": 113, "speed_km_per_s": 5.5, "lifetime_ps": 18, "percent_of_heat": 3.4}, {"branch": 2, "at": "q = (1/3, 1/9, 1/9)", "equivalent_wavevectors": 24, "frequency_cm-1": 81, "speed_km_per_s": 5.2, "lifetime_ps": 14, "percent_of_heat": 2.8}, {"branch": 3, "at": "q = (2/9, 2/9, 0)", "equivalent_wavevectors": 12, "frequency_cm-1": 111, "speed_km_per_s": 8.3, "lifetime_ps": 9.1, "percent_of_heat": 2.5}, {"branch": 3, "at": "q = (1/3, 1/9, 1/9)", "equivalent_wavevectors": 24, "frequency_cm-1": 128, "speed_km_per_s": 8.2, "lifetime_ps": 5.1, "percent_of_heat": 2.5}], "heat_capacity_weighted_anharmonic_linewidth_percent_of_frequency": 0.88, "cubic_forces_at_classical_thermal_displacements_percent_of_harmonic": 13, "four_phonon_percent_of_heat_carrying_phonons_scattering": 4, "tunnelling_percent_of_conductivity": 4}, "structure": {"cell": {"a": 8.368}, "sites": [["Mg", "24d", 0, 0.25, 0.25], ["Mn", "4a", 0, 0, 0], ["O", "8c", 0.25, 0.25, 0.25], ["O", "24e", 0.2287, 0, 0]], "relaxed_in": "r²SCAN+U (U = 1.7 eV on Mn)", "starting_structure": "a calculated one from the Open Quantum Materials Database"}, "ground_state": {"method": "r²SCAN+U", "program": "dft", "energy_above_hull_meV_per_atom": 0, "magnetic_order": "antiferromagnetic"}, "notes_on_the_results": {"notes": ["The forces are those of the antiferromagnetic state that was calculated, at 0 K. Its spins then have less symmetry than the crystal, so the fit averages the force constants over their domains, and misses the harmonic forces by 0.8%. Heat that the spins carry is left out, and so is their scattering of phonons. That scattering would lower the lattice's part, above all where the spins are disordered. In our test at 300 K, MnF₂, MnO and MnTe, and NiO and Fe₂O₃ with a U, came out at 0.7 to 1.4 times their measured conductivities, but Cr₂O₃ at 3.4 times.", "The conductivity would be 4% higher without four-phonon scattering, and unchanged in the relaxation-time approximation.", "Our own correction for the longest sound waves, which phono3py's mesh samples poorly, gives 13% of the conductivity.", "Tunnelling isn't calculated again for the mean values without four-phonon scattering, with one isotope of each element and in grains, but is held at 0.65 W/(m K).", "By the fitted force constants, the lowest optical mode at Γ is 218 cm⁻¹, with 96% of its kinetic energy on Mg; and the lowest mode of the waves that double the cell, at L, is 144 cm⁻¹, moving the atoms mostly across the wavevector, with 41% of its kinetic energy on Mg, 34% on O (28% on O2) and 25% on Mn.", "A separate calculation of its harmonic spectrum, by frozen waves, found no imaginary mode at its own wavevectors."]}, "run_times": {"this_property": ["Drawing of randomly displaced supercells: 2 s on 4 vCPUs (AMD EPYC).", "r²SCAN+U single point, 24 runs (spin-polarised): from 18 s (90 atoms, 4 k-points) to 95 s (150 atoms, 2×2×2 k-mesh) on 16 vCPUs (AMD EPYC), summing to 14 min.", "PBEsol+U single point (30 atoms, 36 k-points, spin-polarised): 11 s on 4 vCPUs (AMD EPYC).", "PBEsol+U single point (30 atoms, 150 k-points, spin-polarised): 9 s on 16 vCPUs (AMD EPYC).", "PBEsol+U relaxation (30 atoms, 36 k-points, spin-polarised, 5 steps): 9 s on 16 vCPUs (AMD EPYC).", "PBEsol+U single point with band energies, 3 runs (30 atoms, 150 k-points, spin-polarised): from 12 s (bands at 12 k-points) to 19 s (bands at 66 k-points) on 16 vCPUs (AMD EPYC), summing to 47 s.", "PBEsol+U DFPT permittivity and Born charges with their ground state (30 atoms, 64 k-points, 64-point k-mesh for the field's response in a reduced basis, spin-polarised): 4.0 min on 16 vCPUs (AMD EPYC).", "phono3py and FourPhonon, phonon Boltzmann transport with three-phonon scattering and randomly sampled four-phonon processes, after a fit of force constants to given forces (15 atoms, 729 three-phonon q-points): 90 s on 16 vCPUs (AMD EPYC).", "Together these used 5.5 vCPU-hours."]}}